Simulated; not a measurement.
{"formula": "Pb4O2(SO4)(OH)2", "space_group": "P-1", "property": "infrared spectrum", "method": {"name": "r²SCAN+rVV10, from the harmonic vibrations at Γ and the Born charges, with the response to a field in r²SCAN", "program": "dft", "known_error": "In our tests of r²SCAN on 200 measured infrared and Raman lines of 41 crystals, half of the frequencies were within 1.6% and nine in ten within 7%, soft ones worst, but no intensity was compared with a measurement."}, "notes": ["By symmetry, the optical modes are 45Ag, seen in Raman spectra alone; and 42Au, seen in infrared spectra alone.", "Only a few kinds of bond are examined in naming a mode's motion, so it may also stretch others.", "The lines are at their harmonic, transverse frequencies. Stability away from Γ wasn't calculated. Intensities are areas, averaged over directions and for a mole of the formula as it's written. A relative one has the largest as 100, and is null where symmetry forbids the line. Only the main shares of the kinetic energy are given.", "Harmonic stretches of bonds to H lie several per cent above the real ones.", "The values leave out spin–orbit coupling.", "The remaining notes are on the crystal's structure and ground state.", "The gap in r²SCAN+rVV10 is typically 20 to 30% too narrow, by our tests."], "caution": "Some of these results are doubtful; see the notes after them.", "values": {"infrared_active_lines": 42, "strongest_line_cm-1": 1027, "its_intensity_km_per_mol": 1271, "total_intensity_km_per_mol": 9758, "highest_polar_longitudinal_frequency_cm-1": 3766, "lines": [{"frequency_cm-1": 20, "symmetry": "Ag", "relative_intensity": null, "raman_active": true, "kinetic_energy": "Pb 89%"}, {"frequency_cm-1": 37, "symmetry": "Au", "relative_intensity": 0, "raman_active": false, "kinetic_energy": "Pb 91%"}, {"frequency_cm-1": 39, "symmetry": "Ag", "relative_intensity": null, "raman_active": true, "kinetic_energy": "Pb 95%"}, {"frequency_cm-1": 43, "symmetry": "Ag", "relative_intensity": null, "raman_active": true, "kinetic_energy": "Pb 93%"}, {"frequency_cm-1": 47, "symmetry": "Au", "relative_intensity": 0, "raman_active": false, "kinetic_energy": "Pb 97%"}, {"frequency_cm-1": 54, "symmetry": "Au", "relative_intensity": 0, "raman_active": false, "kinetic_energy": "Pb 92%"}, {"frequency_cm-1": 57, "symmetry": "Ag", "relative_intensity": null, "raman_active": true, "kinetic_energy": "Pb 87%"}, {"frequency_cm-1": 60, "symmetry": "Au", "relative_intensity": 0, "raman_active": false, "kinetic_energy": "Pb 90%"}, {"frequency_cm-1": 65, "symmetry": "Ag", "relative_intensity": null, "raman_active": true, "kinetic_energy": "Pb 83%"}, {"frequency_cm-1": 71, "symmetry": "Au", "relative_intensity": 16, "raman_active": false, "kinetic_energy": "O 57%, Pb 25%, S 18%", "motion": "shifts SO₄ groups"}, {"frequency_cm-1": 73, "symmetry": "Ag", "relative_intensity": null, "raman_active": true, "kinetic_energy": "Pb 93%"}, {"frequency_cm-1": 77, "symmetry": "Ag", "relative_intensity": null, "raman_active": true, "kinetic_energy": "Pb 59%, O 35%"}, {"frequency_cm-1": 79, "symmetry": "Ag", "relative_intensity": null, "raman_active": true, "kinetic_energy": "O 61%, Pb 23%, S 16%"}, {"frequency_cm-1": 81, "symmetry": "Au", "relative_intensity": 5, "raman_active": false, "kinetic_energy": "Pb 54%, O 36%"}, {"frequency_cm-1": 82, "symmetry": "Ag", "relative_intensity": null, "raman_active": true, "kinetic_energy": "Pb 68%, O 26%"}, {"frequency_cm-1": 83, "symmetry": "Au", "relative_intensity": 2, "raman_active": false, "kinetic_energy": "Pb 49%, O 46%"}, {"frequency_cm-1": 86, "symmetry": "Ag", "relative_intensity": null, "raman_active": true, "kinetic_energy": "Pb 60%, O 30%"}, {"frequency_cm-1": 93, "symmetry": "Au", "relative_intensity": 14, "raman_active": false, "kinetic_energy": "O 56%, Pb 31%"}, {"frequency_cm-1": 94, "symmetry": "Au", "relative_intensity": 4, "raman_active": false, "kinetic_energy": "Pb 68%, O 31%"}, {"frequency_cm-1": 95, "symmetry": "Ag", "relative_intensity": null, "raman_active": true, "kinetic_energy": "Pb 84%"}, {"frequency_cm-1": 98, "symmetry": "Ag", "relative_intensity": null, "raman_active": true, "kinetic_energy": "O 71%, Pb 24%", "motion": "turns SO₄ groups"}, {"frequency_cm-1": 107, "symmetry": "Au", "relative_intensity": 9, "raman_active": false, "kinetic_energy": "Pb 45%, O 43%"}, {"frequency_cm-1": 109, "symmetry": "Ag", "relative_intensity": null, "raman_active": true, "kinetic_energy": "Pb 50%, O 39%"}, {"frequency_cm-1": 113, "symmetry": "Au", "relative_intensity": 13, "raman_active": false, "kinetic_energy": "Pb 43%, O 42%"}, {"frequency_cm-1": 116, "symmetry": "Ag", "relative_intensity": null, "raman_active": true, "kinetic_energy": "O 84%", "motion": "turns SO₄ groups"}, {"frequency_cm-1": 120, "symmetry": "Ag", "relative_intensity": null, "raman_active": true, "kinetic_energy": "Pb 58%, O 33%"}, {"frequency_cm-1": 121, "symmetry": "Au", "relative_intensity": 0, "raman_active": false, "kinetic_energy": "O 58%, Pb 41%"}, {"frequency_cm-1": 130, "symmetry": "Au", "relative_intensity": 0, "raman_active": false, "kinetic_energy": "Pb 75%, O 22%"}, {"frequency_cm-1": 136, "symmetry": "Ag", "relative_intensity": null, "raman_active": true, "kinetic_energy": "Pb 87%"}, {"frequency_cm-1": 138, "symmetry": "Au", "relative_intensity": 0, "raman_active": false, "kinetic_energy": "Pb 96%"}, {"frequency_cm-1": 150, "symmetry": "Ag", "relative_intensity": null, "raman_active": true, "kinetic_energy": "Pb 92%"}, {"frequency_cm-1": 155, "symmetry": "Au", "relative_intensity": 4, "raman_active": false, "kinetic_energy": "O 89%", "motion": "turns SO₄ groups"}, {"frequency_cm-1": 155, "symmetry": "Ag", "relative_intensity": null, "raman_active": true, "kinetic_energy": "O 78%, Pb 16%", "motion": "turns SO₄ groups"}, {"frequency_cm-1": 186, "symmetry": "Au", "relative_intensity": 8, "raman_active": false, "kinetic_energy": "O 80%", "motion": "shifts OH groups"}, {"frequency_cm-1": 192, "symmetry": "Ag", "relative_intensity": null, "raman_active": true, "kinetic_energy": "O 80%", "motion": "shifts OH groups"}, {"frequency_cm-1": 231, "symmetry": "Au", "relative_intensity": 13, "raman_active": false, "kinetic_energy": "O 90%", "motion": "shifts OH groups"}, {"frequency_cm-1": 243, "symmetry": "Ag", "relative_intensity": null, "raman_active": true, "kinetic_energy": "O 88%", "motion": "shifts OH groups"}, {"frequency_cm-1": 255, "symmetry": "Au", "relative_intensity": 20, "raman_active": false, "kinetic_energy": "O 89%", "motion": "shifts OH groups"}, {"frequency_cm-1": 263, "symmetry": "Ag", "relative_intensity": null, "raman_active": true, "kinetic_energy": "O 92%", "motion": "shifts OH groups"}, {"frequency_cm-1": 278, "symmetry": "Ag", "relative_intensity": null, "raman_active": true, "kinetic_energy": "O 90%", "motion": "shifts OH groups"}, {"frequency_cm-1": 278, "symmetry": "Au", "relative_intensity": 43, "raman_active": false, "kinetic_energy": "O 90%", "motion": "shifts OH groups"}, {"frequency_cm-1": 289, "symmetry": "Ag", "relative_intensity": null, "raman_active": true, "kinetic_energy": "O 91%", "motion": "shifts OH groups"}, {"frequency_cm-1": 292, "symmetry": "Au", "relative_intensity": 8, "raman_active": false, "kinetic_energy": "O 91%", "motion": "shifts OH groups"}, {"frequency_cm-1": 304, "symmetry": "Au", "relative_intensity": 33, "raman_active": false, "kinetic_energy": "O 97%", "motion": "stretches Pb–O"}, {"frequency_cm-1": 320, "symmetry": "Au", "relative_intensity": 0, "raman_active": false, "kinetic_energy": "O 95%", "motion": "stretches Pb–O"}, {"frequency_cm-1": 331, "symmetry": "Ag", "relative_intensity": null, "raman_active": true, "kinetic_energy": "O 89%", "motion": "shifts OH groups"}, {"frequency_cm-1": 350, "symmetry": "Ag", "relative_intensity": null, "raman_active": true, "kinetic_energy": "O 98%", "motion": "stretches Pb–O"}, {"frequency_cm-1": 357, "symmetry": "Au", "relative_intensity": 7, "raman_active": false, "kinetic_energy": "O 94%", "motion": "stretches Pb–O"}, {"frequency_cm-1": 367, "symmetry": "Ag", "relative_intensity": null, "raman_active": true, "kinetic_energy": "O 98%", "motion": "stretches Pb–O"}, {"frequency_cm-1": 375, "symmetry": "Au", "relative_intensity": 37, "raman_active": false, "kinetic_energy": "O 95%", "motion": "stretches Pb–O"}, {"frequency_cm-1": 382, "symmetry": "Ag", "relative_intensity": null, "raman_active": true, "kinetic_energy": "O 99%", "motion": "stretches Pb–O"}, {"frequency_cm-1": 395, "symmetry": "Ag", "relative_intensity": null, "raman_active": true, "kinetic_energy": "O 95%", "motion": "stretches Pb–O"}, {"frequency_cm-1": 399, "symmetry": "Au", "relative_intensity": 35, "raman_active": false, "kinetic_energy": "O 95%", "motion": "stretches Pb–O"}, {"frequency_cm-1": 427, "symmetry": "Au", "relative_intensity": 0, "raman_active": false, "kinetic_energy": "O 99%", "motion": "bends SO₄ groups"}, {"frequency_cm-1": 428, "symmetry": "Ag", "relative_intensity": null, "raman_active": true, "kinetic_energy": "O 100%", "motion": "bends SO₄ groups"}, {"frequency_cm-1": 436, "symmetry": "Ag", "relative_intensity": null, "raman_active": true, "kinetic_energy": "O 99%", "motion": "bends SO₄ groups"}, {"frequency_cm-1": 439, "symmetry": "Au", "relative_intensity": 11, "raman_active": false, "kinetic_energy": "O 98%", "motion": "stretches Pb–O"}, {"frequency_cm-1": 447, "symmetry": "Au", "relative_intensity": 24, "raman_active": false, "kinetic_energy": "O 97%", "motion": "stretches Pb–O"}, {"frequency_cm-1": 459, "symmetry": "Ag", "relative_intensity": null, "raman_active": true, "kinetic_energy": "O 98%", "motion": "stretches Pb–O"}, {"frequency_cm-1": 460, "symmetry": "Au", "relative_intensity": 32, "raman_active": false, "kinetic_energy": "O 98%", "motion": "stretches Pb–O"}, {"frequency_cm-1": 489, "symmetry": "Ag", "relative_intensity": null, "raman_active": true, "kinetic_energy": "O 95%", "motion": "stretches Pb–O"}, {"frequency_cm-1": 559, "symmetry": "Ag", "relative_intensity": null, "raman_active": true, "kinetic_energy": "H 78%, O 17%", "motion": "turns OH groups"}, {"frequency_cm-1": 563, "symmetry": "Au", "relative_intensity": 22, "raman_active": false, "kinetic_energy": "H 86%", "motion": "turns OH groups"}, {"frequency_cm-1": 582, "symmetry": "Au", "relative_intensity": 15, "raman_active": false, "kinetic_energy": "O 71%, S 22%", "motion": "bends SO₄ groups"}, {"frequency_cm-1": 587, "symmetry": "Ag", "relative_intensity": null, "raman_active": true, "kinetic_energy": "O 68%, S 20%", "motion": "bends SO₄ groups"}, {"frequency_cm-1": 595, "symmetry": "Au", "relative_intensity": 11, "raman_active": false, "kinetic_energy": "O 75%, S 23%", "motion": "bends SO₄ groups"}, {"frequency_cm-1": 596, "symmetry": "Ag", "relative_intensity": null, "raman_active": true, "kinetic_energy": "O 74%, S 22%", "motion": "bends SO₄ groups"}, {"frequency_cm-1": 599, "symmetry": "Au", "relative_intensity": 8, "raman_active": false, "kinetic_energy": "O 76%, S 23%", "motion": "bends SO₄ groups"}, {"frequency_cm-1": 602, "symmetry": "Ag", "relative_intensity": null, "raman_active": true, "kinetic_energy": "O 77%, S 20%", "motion": "bends SO₄ groups"}, {"frequency_cm-1": 660, "symmetry": "Au", "relative_intensity": 21, "raman_active": false, "kinetic_energy": "H 85%", "motion": "turns OH groups"}, {"frequency_cm-1": 662, "symmetry": "Ag", "relative_intensity": null, "raman_active": true, "kinetic_energy": "H 84%, O 16%", "motion": "turns OH groups"}, {"frequency_cm-1": 695, "symmetry": "Ag", "relative_intensity": null, "raman_active": true, "kinetic_energy": "H 87%", "motion": "turns OH groups"}, {"frequency_cm-1": 699, "symmetry": "Au", "relative_intensity": 11, "raman_active": false, "kinetic_energy": "H 91%", "motion": "turns OH groups"}, {"frequency_cm-1": 777, "symmetry": "Au", "relative_intensity": 17, "raman_active": false, "kinetic_energy": "H 92%", "motion": "turns OH groups"}, {"frequency_cm-1": 780, "symmetry": "Ag", "relative_intensity": null, "raman_active": true, "kinetic_energy": "H 93%", "motion": "turns OH groups"}, {"frequency_cm-1": 959, "symmetry": "Au", "relative_intensity": 7, "raman_active": false, "kinetic_energy": "O 97%", "motion": "stretches S–O symmetrically"}, {"frequency_cm-1": 960, "symmetry": "Ag", "relative_intensity": null, "raman_active": true, "kinetic_energy": "O 97%", "motion": "stretches S–O symmetrically"}, {"frequency_cm-1": 1023, "symmetry": "Ag", "relative_intensity": null, "raman_active": true, "kinetic_energy": "O 58%, S 42%", "motion": "stretches S–O antisymmetrically"}, {"frequency_cm-1": 1027, "symmetry": "Au", "relative_intensity": 100, "raman_active": false, "kinetic_energy": "O 58%, S 42%", "motion": "stretches S–O antisymmetrically"}, {"frequency_cm-1": 1083, "symmetry": "Au", "relative_intensity": 90, "raman_active": false, "kinetic_energy": "O 56%, S 44%", "motion": "stretches S–O antisymmetrically"}, {"frequency_cm-1": 1087, "symmetry": "Ag", "relative_intensity": null, "raman_active": true, "kinetic_energy": "O 55%, S 44%", "motion": "stretches S–O antisymmetrically"}, {"frequency_cm-1": 1124, "symmetry": "Ag", "relative_intensity": null, "raman_active": true, "kinetic_energy": "O 54%, S 44%", "motion": "stretches S–O antisymmetrically"}, {"frequency_cm-1": 1127, "symmetry": "Au", "relative_intensity": 63, "raman_active": false, "kinetic_energy": "O 54%, S 45%", "motion": "stretches S–O antisymmetrically"}, {"frequency_cm-1": 3659, "symmetry": "Ag", "relative_intensity": null, "raman_active": true, "kinetic_energy": "H 94%", "motion": "stretches O–H"}, {"frequency_cm-1": 3660, "symmetry": "Au", "relative_intensity": 54, "raman_active": false, "kinetic_energy": "H 94%", "motion": "stretches O–H"}, {"frequency_cm-1": 3765, "symmetry": "Ag", "relative_intensity": null, "raman_active": true, "kinetic_energy": "H 94%", "motion": "stretches O–H"}, {"frequency_cm-1": 3765, "symmetry": "Au", "relative_intensity": 7, "raman_active": false, "kinetic_energy": "H 94%", "motion": "stretches O–H"}]}, "structure": {"cell": {"a": 6.315, "b": 7.399, "c": 10.263, "alpha": 74.94, "beta": 79.34, "gamma": 87.71}, "sites": [["Pb", "2i", 0.1775, 0.0034, 0.1804], ["Pb", "2i", 0.2305, 0.4896, 0.1768], ["Pb", "2i", 0.2297, 0.6136, 0.5327], ["Pb", "2i", 0.2476, 0.117, 0.5059], ["H", "2i", 0.1339, 0.7127, 0.8367], ["H", "2i", 0.4585, 0.8387, 0.788], ["S", "2i", 0.2956, 0.2329, 0.8258], ["O", "2i", 0.041, 0.7446, 0.7692], ["O", "2i", 0.113, 0.8986, 0.414], ["O", "2i", 0.125, 0.3051, 0.7414], ["O", "2i", 0.1399, 0.4171, 0.407], ["O", "2i", 0.2639, 0.3135, 0.9453], ["O", "2i", 0.2785, 0.0262, 0.8693], ["O", "2i", 0.3998, 0.2025, 0.2475], ["O", "2i", 0.4901, 0.7092, 0.2617]], "relaxed_in": "r²SCAN+rVV10", "starting_structure": "a calculated one from the Materials Project"}, "ground_state": {"method": "r²SCAN+rVV10", "program": "dft", "energy_above_hull_meV_per_atom": 0, "magnetic_order": "none"}, "notes_on_the_results": {"notes": ["The second strongest line, at 1083 cm⁻¹, is 90% as strong as the strongest, so a small error could make them change places.", "The Born charges, as means over directions and each element's atoms, are 2.86 for Pb, 0.39 for H, 3.98 for S and −2.03 for O. A line's dipole needn't follow from the mean Born charges, since their principal values run from 2.07 to 3.56 for Pb, from 0.20 to 0.77 for H, from 3.14 to 4.53 for S and from −3.23 to −0.90 for O."]}, "run_times": {"this_property": ["r²SCAN+rVV10 finite-difference Γ-point phonons with their ground state (30 atoms, 24 k-points): 13 min on 16 vCPUs (Intel Xeon).", "r²SCAN DFPT permittivity and Born charges with their ground state (30 atoms, 24 k-points, further k-points of its own for the field's response): 56 s on 16 vCPUs (Intel Xeon).", "Together these used 3.6 vCPU-hours."]}}